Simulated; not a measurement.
{"formula": "CsNiScS3", "space_group": "P2_1/m", "property": "magnetic ground state among collinear orders", "method": {"name": "r²SCAN+rVV10", "program": "dft", "known_error": "On metals of V to Ni other than oxides and halides in our tests, it told rightly whether a magnet has a net moment or is an antiferromagnet in 82 of 96, made strong magnets' net moments 14% too large on average, and gave moments to 13 of 22 that have no magnetic order. Its competing phases and elements may have used any of our builds. Put on one zero, their energies agreed within 0.13 meV per atom in nine of ten, but about one magnetic run in fifty ended in another state."}, "notes": ["The moments are spins alone, and a site's is that within a sphere whose radius is about 0.4 of its atom's shortest bond.", "A label such as S1 counts that element's sites, in the structure's order.", "Plain r²SCAN's moments in the antiferromagnetic metals that we tested were about right where the measured ones are large, but 1 to 2 μB too high where those are about 2 μB or less. Plain r²SCAN also gives moments, small or large, to many metals that have no magnetic order.", "Without a U, r²SCAN+rVV10 can turn an insulating sulfide or selenide with moments into a metal, as r²SCAN did GaV₄S₈ in our tests, though most such metals had no gap in HSE06 either."], "caution": "Some of these results are doubtful; see the notes after them.", "structure": {"cell": {"a": 9.13, "b": 3.765, "c": 9.434, "beta": 113.84}, "sites": [["Cs", "2e", 0.2184, 0.25, 0.2468], ["Ni", "2e", 0.0784, 0.25, 0.5998], ["Sc", "2e", 0.6665, 0.25, 0.1354], ["S", "2e", 0.1341, 0.25, 0.854], ["S", "2e", 0.5182, 0.25, 0.8452], ["S", "2e", 0.815, 0.25, 0.4475]], "relaxed_in": "r²SCAN+rVV10", "starting_structure": "a calculated one from the Alexandria database"}, "values": {"magnetic_order": "antiferromagnetic", "kind_of_order_is_decided_in_this_method": false, "net_moment_μB_per_formula_unit": 0.0, "site_moments_μB": {"Ni": [1.1, -1.1], "S1": [0.09, -0.09], "S3": [0.2, -0.2]}, "list_of_orders": [{"order": "the ground state's order (spins opposed in none of the Ni–Ni pairs at 2.64 Å, all at 8.46 Å and none at 8.54 Å)", "energy_meV_per_magnetic_atom": -2.0}, {"order": "parallel spins", "energy_meV_per_magnetic_atom": 0}, {"order": "spins opposed in none of the Ni–Ni pairs at 2.64 Å, all at 8.46 Å and all at 8.54 Å", "energy_meV_per_magnetic_atom": 0.3}, {"order": "spins opposed in none of the Ni–Ni pairs at 2.64 Å, none at 8.46 Å and all at 8.54 Å", "energy_meV_per_magnetic_atom": 2.1}, {"order": "spins opposed in all of the Ni–Ni pairs at 2.64 Å, all at 8.46 Å and none at 8.54 Å", "energy_meV_per_magnetic_atom": 74}]}, "ground_state": {"method": "r²SCAN+rVV10", "program": "dft", "energy_above_hull_meV_per_atom": 62}, "notes_on_the_results": {"notes": ["By their coarse meshes of k-points, the list's energies can be several meV off.", "The magnetic order is undecided, since the lowest states are too close to rank with confidence. One of them has a net moment of 1.7 μB per formula unit, and the values are for another. Spins are parallel out to 7.53 Å, and opposed in all of the Ni–Ni pairs at 8.45 Å and in none at 8.53 Å. The spins form alternating (1 0 −1) layers, 7.8 Å apart.", "This is the lowest state found from 11 collinear starts. The list's distances and energies, per Ni, are from rougher runs with fewer k-points, on the structure relaxed from parallel spins. With the two compared states relaxed and with the full k-points, this state lies 2.0 meV per Ni below parallel spins. The list leaves out further states, from +8.2 up."]}}